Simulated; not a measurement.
{"formula": "Li10N3Br", "space_group": "P-6m2", "property": "surface energy and band edges", "of": {"face": "(1 1 -2 0)", "terminations": ["Li, with Li4N2 at 0.60 Å beneath it as cut", "Li4NBr, with Li at 1.24 Å beneath it as cut"]}, "method": {"name": "r²SCAN on a slab", "program": "dft"}, "notes": ["The cut breaks 10.2 Li–N (1.96 to 2.06 Å) and 4.1 Li–Br (2.88 Å) bonds per nm², besides 4.1 Li–Br (3.42 Å) contacts, for the two new faces together.", "The slab's two sides differ, so its energy and stress are their means, and any pair of numbers is in the order of the terminations.", "The slab is bare and stoichiometric. A learned potential (PET-OMat) chose its cut.", "The remaining notes are on the crystal's structure and ground state.", "The gap in r²SCAN is typically 20 to 30% too narrow, by our tests."], "caution": "Some of these results are doubtful; see the notes after them.", "values": {"mean_surface_energy_J_per_m2": null, "ionisation_energy_eV": null, "electron_affinity_eV": null}, "structure": {"cell": {"a": 7.363, "c": 3.846}, "sites": [["Li", "1a", 0, 0, 0], ["Li", "3j", 0.1653, 0.8347, 0], ["Li", "3j", 0.5547, 0.4453, 0], ["Li", "3k", 0.8415, 0.1585, 0.5], ["N", "3j", 0.8419, 0.1581, 0], ["Br", "1d", "1/3", "2/3", 0.5]], "relaxed_in": "r²SCAN", "starting_structure": "a calculated one from the Materials Project", "slab": {"atoms": 70, "thickness_A": 18.4, "surface_cell": {"a": 3.85, "b": 12.75, "gamma": 90.0}}}, "ground_state": {"method": "r²SCAN", "program": "dft", "energy_above_hull_meV_per_atom": 0, "magnetic_order": "none"}, "notes_on_the_results": {"notes": ["Those differ slightly, which adds to the error of any difference between the runs, and can by itself fail a check.", "As cut, the slab has an electric field inside, from a polar cut or from charge that passes between its sides, and it wasn't relaxed. Another termination of this face needn't have one. Such a field tilts a slab's levels, and makes its energy depend on its thickness. So its figures are unreliable, and none is given as a value."], "on_the_method": {"known_error": "None applies, since it gives no value."}}, "run_times": {"this_property": ["The learned potential PET-OMat, first guess at the structure, which DFT may not use (14 atoms): 9 s on 4 vCPUs (Intel Xeon).", "The learned potential PET-OMat, screening and relaxations of candidate slabs, 6 runs (at most 128 atoms): from 87 s (1 face) to 6.9 min (10 faces) on 16 vCPUs, summing to 17 min.", "r²SCAN single point (42 atoms, 18 k-points, cell with vacuum): 95 s on 4 vCPUs (Intel Xeon).", "r²SCAN single point (42 atoms, 120 k-points, cell with vacuum): 66 s on 16 vCPUs (AMD EPYC).", "r²SCAN single point, 8 runs: from 6 s (14 atoms, 63 k-points) to 25 s (28 atoms, 48 k-points) on 4 vCPUs (Intel Xeon), summing to 1.9 min.", "r²SCAN single point, 26 runs: from 7 s (14 atoms, 1,088 k-points) to 4.5 min (168 atoms, 35 k-points, cell with vacuum) on 16 vCPUs, summing to 27 min.", "r²SCAN single point with band energies (14 atoms, 54 k-points, bands at 1 k-point): 6 s on 4 vCPUs (Intel Xeon).", "HSE06 single point (14 atoms, 54 k-points): 8 s on 16 vCPUs (AMD EPYC).", "Together these used 12 vCPU-hours.", "These runs were for 10 cuts of its faces together."]}}